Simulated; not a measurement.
{"formula": "KScPuBr6", "space_group": "P-31c", "property": "electric field gradients and quadrupole couplings", "method": {"name": "r²SCAN+U (U = 1 eV on Pu)", "program": "dft", "known_error": "In our tests on 74 crystals, none a known magnet or with a U, 83 quadrupole couplings lay typically 10% from the measured ones, but small ones can be far off, and in four salts with nearly degenerate d orbitals Fe's Mössbauer splittings were mostly 1.6 to 3 times too large."}, "notes": ["The gradients are for atoms at rest. Vzz is the tensor's principal value of largest size. A coupling is the size of eQVzz/h, for the isotope's tabulated quadrupole moment Q (Stone, IAEA, INDC(NDS)-0833, 2021).", "Spin–orbit coupling is left out, which can move the gradients at and beside Pu. In our tests it moved some heavy elements' by next to nothing, and Bi's in Bi₂Se₃ by over half.", "The remaining notes are on the crystal's structure and ground state.", "r²SCAN+U can choose the wrong magnetic order, or give one to a crystal that really has none."], "caution": "Some of these results are doubtful; see the notes after them.", "values": {"sites": {"K": {"Vzz_1e21_V_per_m2": -0.28, "asymmetry": 0.01, "isotope": "39K", "quadrupole_coupling_size_MHz": 0.415, "highest_NQR_line_MHz": 0.207}, "Sc": {"Vzz_1e21_V_per_m2": 1.28, "asymmetry": 0.91, "isotope": "45Sc", "quadrupole_coupling_size_MHz": 6.8, "highest_NQR_line_MHz": 1.33}, "Pu": {"Vzz_1e21_V_per_m2": null}, "Br": {"Vzz_1e21_V_per_m2": -10.5, "asymmetry": 0.83, "isotope": "79Br", "quadrupole_coupling_size_MHz": 78.3, "highest_NQR_line_MHz": 43.3}}}, "structure": {"cell": {"a": 7.359, "c": 13.97}, "sites": [["K", "2b", 0, 0, 0], ["Sc", "2c", "1/3", "2/3", 0.25], ["Pu", "2d", "2/3", "1/3", 0.25], ["Br", "12i", 0.0308, 0.3779, 0.1371]], "relaxed_in": "r²SCAN+U (U = 1 eV on Pu)", "starting_structure": "a calculated one from the Alexandria database"}, "ground_state": {"method": "r²SCAN+U", "program": "dft", "energy_above_hull_meV_per_atom": 9, "magnetic_order": "ferromagnetic", "kind_of_order_is_decided_in_this_method": false}, "notes_on_the_results": {"notes": ["In 10²¹ V/m², Vzz comes out as −12.2 (asymmetry 0.79) at Pu. That isn't given as a value, since the f shell may be partly filled, and this calculation can't be relied on for which of its orbitals are filled.", "By Löwdin's projections, Br's p orbital along the axis of Vzz holds 1.88 electrons, and the two across it 1.79 each on average. These counts move charge from anions to cations, so they compare only between sites with like neighbours, and to about 0.03 electron. In our tests an imbalance of under 0.2 electron followed the gradient poorly.", "The gradients are those of the magnetic state, whose order, uneven filling of the orbitals or slight distortion can give a site a gradient or an asymmetry that the structure's symmetry forbids. Where it makes a site's atoms differ, the largest is given. Vzz runs from −10.5 to −9.7 at Br. An NQR line leaves out the hyperfine field of that order, which would split it.", "Where the asymmetry is near 1, Vzz's sign and axis say little.", "The remaining notes are on the crystal's structure and ground state.", "The ground state's moments on plutonium are the spins alone, without the orbital moments that spin–orbit coupling brings. The real moments on plutonium, and their order, may be quite different, or they may vanish.", "The magnetic order is undecided, since the lowest states are too close to rank with confidence.", "An order of the f orbitals strains the crystal by up to 0.8% and shifts atoms by up to 0.04 Å, which is averaged out in the structure that is given.", "The electrons with a U may settle in several states, and this is the lowest that a search found in this cell."]}, "run_times": {"this_property": ["r²SCAN+U single point with electric field gradients (18 atoms, 60 k-points, spin-polarised): 2.2 min on 16 vCPUs (Intel Xeon).", "r²SCAN+U single point (18 atoms, 60 k-points, spin-polarised): 1.7 min on 16 vCPUs (Intel Xeon).", "Together these used 62 vCPU-minutes."]}}